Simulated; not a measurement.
{"formula": "BeO", "space_group": "P6_3mc", "property": "sound speeds, the Debye temperature, and rough estimates of the thermal conductivity", "method": {"name": "Christoffel's equation for sound, starting from the crystal as relaxed in revPBE", "program": "dft", "run_in": "revPBE", "by_quantity": ["Debye temperature, longitudinal speed of sound, transverse speed of sound: revPBE, from the elastic constants"], "in_general": "The elastic constants, from strained cells in the ground state's own method, give the speeds and the Debye temperature. Cahill's model gives the conductivity of a glass, and Slack's formula a rough one for the crystal, with no scattering calculated and the anharmonicity guessed from Poisson's ratio. In our test on 51 measured crystals, with r²SCAN's elastic constants, Slack's was typically off by a factor of 2.6, either way. The ground state's own program gives the stresses. Our own scripts fit the elastic constants to them, and apply the published formulas."}, "structure": {"cell": {"a": 2.729, "c": 4.431}, "sites": [["Be", "2b", "1/3", "2/3", 0], ["O", "2b", "1/3", "2/3", 0.3779]], "relaxed_in": "revPBE", "starting_structure": "a measured one from the Crystallography Open Database"}, "values": {"longitudinal_sound_speed_of_a_polycrystal_in_km/s": 11.73, "shear_sound_speed_of_a_polycrystal_in_km/s": 7.18, "Debye_mean_of_the_sound_speeds_in_km/s": 7.91, "highest_sound_speed_in_any_direction_in_km/s": 12.35, "lowest_sound_speed_in_any_direction_in_km/s": 6.79, "acoustic_impedance_of_a_polycrystal_in_MRayl": 34.1, "Debye_temperature_from_the_elastic_constants_in_K": 1223, "least_lattice_thermal_conductivity_at_300_K_by_Cahill's_model_in_W/(m_K)": 1.93, "lattice_thermal_conductivity_at_300_K_by_Slack's_formula_in_W/(m_K)": 115.3}, "notes_on_the_results": {"notes": ["Sound, from the elastic constants by the DFT code's revPBE: in a polycrystal 11.73 km/s lengthwise and 7.18 in shear, from a bulk modulus of 200 GPa, a shear modulus of 150 GPa and a density of 2.91 g/cm³. Its acoustic impedance is 34.1 MRayl.", "The three waves' speeds in km/s are 11.92, 7.22 and 6.79 along a; 12.35, 6.79 and 6.79 along c. Over all directions they range from 6.79 to 12.35.", "Debye temperature: 1223 K, from a mean speed of 7.91 km/s, which is over the single crystal's directions and weights the slowest waves most.", "Cahill's model gives 1.93 W/(m K) at 300 K for the conductivity that its lattice would have as a glass, which is roughly the least that it could have.", "Slack's formula gives 120 W/(m K) at 300 K, for 4 atoms in the primitive cell and a Grüneisen parameter of 1.29, which is only guessed from Poisson's ratio, 0.20. No scattering of phonons was calculated."]}, "run_times": {"this_calculation": ["revPBE relaxation in a fixed cell for the elastic constants, 4 runs (4 atoms, 847 k-points): from 2 s (3 steps) to 8 s (4 steps) on 4 vCPUs (Intel Xeon), summing to 18 s."]}}